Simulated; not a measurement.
{"material": "amorphous Si₆₃Ba₂₀B₁₇ oxide", "nominal_atomic_percent": {"B": 6.26, "Ba": 7.37, "O": 63.17, "Si": 23.2}, "how_its_cells_were_made": "The learned potential PET-MAD-S 1.6 cooled 6 melts of about 99 atoms (starting temperature 4100 to 4400 K) at 110 to 120 K/ps, with its pressure corrected to DFT's, to 45% of their starting temperature, and then to 300 K in a few ps. VASP, in r²SCAN+rVV10 without spin, then relaxed each glass's atoms and volume at 0 K. Springs kept the hot anions from pairing. So fast a quench leaves more disorder than a real glass has, and the composition may really crystallise or unmix.", "caution": "Some of these results are doubtful; see the notes after them.", "cells": 6, "density": {"method": "The volume that VASP's r²SCAN+rVV10 gave after the learned potential's quench.", "known_error": "It was 4% from the measured density (root mean square) in 45 oxide glasses and dense films.", "g_per_cm3": 3.11}, "thermal_conductivity": {"method": "Calculated by the harmonic theory of Allen and Feldman, in r²SCAN+rVV10 without spin, by our plane-wave PAW DFT code. That relaxed each cell's atoms again at its volume, to 0.003 eV/Å, and found its force constants by perturbation theory, at 500 eV and Γ. They were interpolated to 4×4×4 wavevectors, with the long-ranged forces of the Born charges. A mode's diffusivity sums its couplings to the others by the heat flux, and we gave that sum's delta function a Gaussian's standard deviation of 1.4 to 1.5 meV, which is four spacings of the lower half of the modes. The modes have Bose–Einstein statistics, and the structure is frozen at every temperature. Anharmonicity, the long free paths of sound waves, any electrons' heat and a film's interfaces are left out.", "known_error": "It usually reads low, and it failed its check on films. For about 55 bulk oxide glasses at room temperature, it gave a median 0.8 of the measured value, and 0.65 to 1.1 for eight in ten. About a quarter of those were measured as diffusivities, which we multiplied by our own heat capacities. For 19 oxide and nitride films the median was 0.8 too, but that range was 0.5 to 1.6, and it predicted the changes between one laboratory's films no better than assuming none. In–Zn and In–Ga–Zn oxides read 0.45 to 0.75, and no oxide of Hf or Zr could be checked. Other temperatures are nearly unchecked, and the cold values can be much lower still, as Si₃N₄'s was at 100 K.", "numerical_tests": "In tests on three to fourteen oxide cells each, other k-points, a higher cutoff or HSE06 moved the value at 300 K by under 2%. Twice the atoms moved Al₂O₃'s by 2%, and SiO₂'s by −1 ± 8%. VASP's force constants, with our own sum, agreed within 3% in two cells.", "cautions": ["Some of these results are doubtful; see the notes after them."], "at_300_k_w_per_m_k": 0.617, "its_standard_error_over_the_cells": 0.02, "by_cell_at_300_k_w_per_m_k": {"1": 0.604, "2": 0.585, "3": 0.62, "4": 0.639, "5": 0.553, "6": 0.7}, "thermal_diffusivity_at_300_k_mm2_per_s": 0.354, "by_temperature_w_per_m_k": {"100 K": 0.332, "150 K": 0.44, "200 K": 0.517, "250 K": 0.573, "300 K": 0.617, "400 K": 0.678, "500 K": 0.717, "600 K": 0.743}, "notes_on_the_results": {"cautions": ["In cells 1, 3 and 5, some interpolated modes away from Γ are imaginary, and are left out."]}}, "minimum_thermal_conductivity": {"method": "Cahill and Pohl's formula, for comparison, with the speeds of sound from Voigt's averages of VASP's r²SCAN+rVV10 elastic constants. For those a learned potential proposed how the ions follow a strain.", "known_error": "For about 75 oxides and nitrides, the value at 300 K was a median 1.0 times the measured one, and 0.7 to 1.6 for eight in ten. Such cells' Young's moduli average about a fifth under the measured ones, so the speeds are probably a tenth low.", "longitudinal_and_transverse_speeds_km_per_s": [4.45, 2.5], "at_300_k_w_per_m_k": 0.81, "at_high_temperature_w_per_m_k": 0.88}, "thermodynamics": {"method": "Our harmonic sums over the same r²SCAN+rVV10 modes of our DFT code, at constant volume.", "known_error": "They weren't checked against measurements. They leave out anharmonicity, expansion, the glass transition and the configurational entropy.", "heat_capacity_j_per_g_k": {"100 K": 0.237, "150 K": 0.342, "200 K": 0.428, "250 K": 0.501, "300 K": 0.562, "400 K": 0.655, "500 K": 0.72, "600 K": 0.764}, "vibrational_entropy_at_300_k_j_per_k_and_mole_of_atoms": 16.9, "zero_point_energy_mev_per_atom": 98.6}, "vibrations": {"method": "Our sums over the same harmonic r²SCAN+rVV10 modes and Allen–Feldman diffusivities of our DFT code, with the cells pooled. A participation ratio is 1 where all atoms share a mode's energy equally.", "known_error": "They weren't checked against measurements. In four cells of various glasses, VASP's wavenumbers agreed within about 5 cm⁻¹ (root mean square). So small a cell describes the lowest band poorly, and overstates a localised mode's participation ratio.", "columns": ["per cent of the modes", "their mean diffusivity in mm²/s", "per cent of the conductivity at 300 K", "their mean participation ratio at Γ", "per cent of the infrared intensity at Γ, by the Born charges of every cell"], "by_wavenumber_per_cm": {"0 to 100": [10.6, 0.553, 26.5, 0.19, 0.7], "100 to 200": [13.3, 0.419, 24.5, 0.39, 1.8], "200 to 300": [11.1, 0.362, 16.3, 0.4, 1.7], "300 to 400": [11.1, 0.327, 13.1, 0.41, 3.5], "400 to 500": [10.9, 0.282, 9.7, 0.43, 8.6], "500 to 600": [5.5, 0.172, 2.5, 0.3, 3.2], "600 to 700": [5.3, 0.224, 2.5, 0.29, 2.9], "700 to 800": [6.5, 0.195, 2.2, 0.24, 5.7], "800 to 900": [3.9, 0.086, 0.5, 0.15, 5.5], "900 to 1000": [4.7, 0.09, 0.4, 0.11, 15.3], "1000 to 1100": [7.7, 0.172, 1.0, 0.17, 24.1], "1100 to 1200": [5.5, 0.208, 0.7, 0.15, 11.5], "1200 to 1300": [1.4, 0.132, 0.1, 0.07, 4.1], "1300 to 1400": [1.3, 0.092, 0.0, 0.04, 5.4], "1400 to 1500": [1.1, 0.083, 0.0, 0.03, 4.8], "1500 to 1600": [0.2, 0.025, 0.0, 0.02, 0.8], "1900 to 2000": [0.1, 0.024, 0.0, 0.02, 0.3]}}, "dielectric_response": {"method": "Perturbation theory in r²SCAN+rVV10 by our DFT code, on a shifted 2×2×2 mesh, with the ions' part from the harmonic modes at Γ. One soft mode can dominate that part in a cell, so these are medians over every cell.", "known_error": "These weren't themselves checked against measurements. In 356 oxide cells both constants were a median 2% above those of a method in VASP, whose static constant erred by about 25% against measured oxides. That one was 1.6 to 1.8 times too high for five of nine films with much La or Zr, and only 0.4 to 0.6 of the four highest measured constants, those of Nb₂O₅, SrTa₂O₆, LaLuO₃ and a bismuth borate.", "electronic_dielectric_constant": 2.44, "static_dielectric_constant": 6.85, "mean_born_charges_e": {"B": 2.13, "Ba": 2.59, "O": -1.69, "Si": 3.17}}, "notes_on_the_results": {"caution": ["In these cells, as last relaxed in r²SCAN+rVV10 by our DFT code, boron has only two neighbours within 2 Å at 1 of 36 sites. The learned potential's fast quench often leaves such atoms, which a real glass needn't have. In r²SCAN+rVV10, cells with them typically have a harmonic mode at 1,800 to 2,100 cm⁻¹, which cells without them lack."]}, "run_times": ["r²SCAN+rVV10 relaxation, perturbation theory with a field and Allen–Feldman sums in our DFT code, 6 runs (98 to 100 atoms): 321 to 473 s each on 16 vCPUs (AMD EPYC)."]}